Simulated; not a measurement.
{"material": "Hf0.5Zr0.5O2 with Sr on 3.12% of the cation sites and compensating vacancies on 1.56% of the O sites, as a (001) film at +2% biaxial strain", "wanted": "its permittivity, stiffness and piezoelectric constants", "series": ["Hf0.5Zr0.5O2 with 1 Sr on cation sites and 1 anion vacancy, in a cell of 32 formula units, as a (001) film: the strain changes", "Fluorite oxides with 1 Sr on cation sites and 1 anion vacancy, in a cell of 32 formula units, as a (001) film at +2% strain: the host changes", "Hf0.5Zr0.5O2 with 1 X on cation sites and 1 anion vacancy, in a cell of 32 formula units, as a (001) film at +2% strain: the element X changes", "Hf0.5Zr0.5O2 with n Sr on cation sites and n anion vacancies, in a cell of 32 formula units, as a (001) film at +2% strain: the number n changes"], "method": "Plane-wave PAW DFT in our DFT code, at 0 K, in a neutral periodic cell of 32 formula units, Zr16Hf15SrO63, with a smooth cutoff centred at 570 eV (510 in HSE06). Structures were searched with the learned potential PET-MAD, and relaxed on the forces of r²SCAN+rVV10. The cations are in one fixed quasi-random arrangement. Vacancies and guest anions are on the lowest sites that a search of each stress-free phase found. The search for the tetragonal phase leans against forms in which Hf and Zr lose their eighth bond, so such a form can lie lower. The film is a bulk cell with no surfaces, whose plane is held at this strain from the same composition's stress-free polar phase (positive is tensile). It can stretch and shear out of that plane. The other phases are clamped to that plane, each in the lowest of the orientations that fit it best. One that wasn't found may last in an orientation that fits less well. Values in r²SCAN, PBEsol and LDA are each relaxed again in that functional, on its own lattice. Gaps are between the last filled and the first empty level on four k-points that include Γ, after a search for lower electronic states, and HSE06's are on the r²SCAN+rVV10 structures. Optical permittivities and Born charges are by perturbation theory, on k-points that our DFT code refines. The ions' harmonic response, the stiffness and the Berry phases are by finite differences on the k-point (¼, ¼, ¼).", "definitions": "Permittivities are relative and at fixed strain, stiffnesses are at fixed field, and piezoelectric constants are the proper ones. All are those of one domain, with no part from moving walls, hopping defects or a change of phase. Axes 1, 2 and 3 are x, y and z, which lie along or near each cell's a, b and c. In the polar phase a is the long axis, and c points along the polarisation as counted from the fluorite structure. The tetragonal phase has a cell like the fluorite's, and its fourfold axis is that of its largest shift, which is usually a. d33f is along the normal of the film, with the plane across it clamped. A mean is a third of the trace. Stiffnesses are the slopes of the stress in the strained state, and C13 is that of σ3. The effective polar frequency is that at which one vibration with all the Born charges' strength would give the ions' part of the permittivity. The shifts are means along axis 3, for a field or a strain along it, and linearity is tested only there. Coordinations are Hoppe's effective ones.", "known_errors": ["Mean errors of r²SCAN+rVV10 against measurements at room temperature, with marks that were set beforehand: monoclinic and polar fluorites' static permittivity, 17% on 4 values (mark 25%); bulk yttria-stabilised zirconia's static permittivity, 21% on 4 values (mark 20%) and 44% on 1 change with doping, which misses; doped tetragonal and cubic films' static permittivity, 41% on 6 values (mark 25%), which misses; yttria-stabilised zirconia's optical permittivity, 9% on 1 value (mark 10%).", "For HfO2 and its alloys alone, the sizes were off by these amounts: static permittivity −31 to +145% (8 values).", "For ZrO2 and its alloys alone, the sizes were off by these amounts: static permittivity −11 to +27% (6 values); optical permittivity +9% (1 value).", "Laboratories differ by up to about half on these permittivities. Stiffnesses, piezoelectric constants, strained films and uncompensated vacancies weren't checked against measurements.", "Against denser k-meshes, in one or two doped cells, the semilocal permittivities, stiffnesses and e33 moved by 0.2% at most, and the shears' e by under 2%, but the one k-point splits tetragonal HfO2's two equal principal values by up to 6%.", "In 16 polar cells VASP, along our DFT code's patterns of shifts, differed on average by 2.9% in the ions' part of ε33, 3.7% in e33 and 0.6% in C33.", "In 3 doped hafnias, the standard deviation between two or three quasi-random arrangements was 0 to 2% in the monoclinic phase's mean static permittivity, 1 to 5% in the polar one's, 18 to 39% in the tetragonal one's and 7 to 43% in e33.", "In 5 doped zirconias, the standard deviation between two or three quasi-random arrangements was 0 to 1% in the monoclinic phase's mean static permittivity, 1 to 10% in the polar one's, 2 to 7% in the tetragonal one's and 3 to 32% in e33."], "phases": {"polar orthorhombic (Pca2₁)": {"mean_static_permittivity": {"r²SCAN+rVV10": 25.7, "r²SCAN": 26.9, "PBEsol": 27.2, "LDA": 25.1}, "static_permittivity_normal_to_the_film": {"r²SCAN+rVV10": 26.9, "r²SCAN": 28.4, "PBEsol": 27.9, "LDA": 25.7}, "static_permittivity_11_22_33": {"r²SCAN+rVV10": [21.7, 28.5, 26.9], "r²SCAN": [22.0, 30.4, 28.4], "PBEsol": [23.1, 30.7, 27.9], "LDA": [21.9, 27.9, 25.7]}, "mean_optical_permittivity": {"r²SCAN+rVV10": 4.83, "r²SCAN": 4.8, "PBEsol": 5.26, "LDA": 5.27}, "e33_C_per_m2": {"r²SCAN+rVV10": -2.1, "r²SCAN": -2.11, "PBEsol": -2.01, "LDA": -2.1}, "e31_C_per_m2": {"r²SCAN+rVV10": -2.85, "r²SCAN": -3.52, "PBEsol": -2.76, "LDA": -2.06}, "e32_C_per_m2": {"r²SCAN+rVV10": -2.06, "r²SCAN": -2.22, "PBEsol": -1.99, "LDA": -1.8}, "e15_C_per_m2": {"r²SCAN+rVV10": -0.56, "r²SCAN": -0.69, "PBEsol": -0.57, "LDA": -0.41}, "e24_C_per_m2": {"r²SCAN+rVV10": 0.42, "r²SCAN": 0.34, "PBEsol": 0.46, "LDA": 0.52}, "d33f_pm_per_V": {"r²SCAN+rVV10": -6.19, "r²SCAN": -6.28, "PBEsol": -6.16, "LDA": -6.23}, "C11_C22_C33_GPa": {"r²SCAN+rVV10": [252, 352, 341], "r²SCAN": [195, 344, 340], "PBEsol": [246, 339, 328], "LDA": [309, 361, 339]}, "C23_C13_C12_GPa": {"r²SCAN+rVV10": [104, 72, 76], "r²SCAN": [101, 53, 53], "PBEsol": [103, 75, 77], "LDA": [112, 98, 105]}, "C44_C55_C66_GPa": {"r²SCAN+rVV10": [83, 67, 98], "r²SCAN": [80, 54, 90], "PBEsol": [77, 62, 93], "LDA": [83, 75, 105]}, "gap_eV": {"r²SCAN+rVV10": 3.92, "r²SCAN": 4.0, "PBEsol": 3.5, "LDA": 3.43, "HSE06": 5.03}, "lattice_constants_A": {"r²SCAN+rVV10": [5.367, 5.147, 5.029], "r²SCAN": [5.383, 5.158, 5.047], "PBEsol": [5.358, 5.141, 5.02], "LDA": [5.311, 5.103, 4.972]}, "what_explains_them_in_r²SCAN+rVV10": {"volume_per_cation_site_A3": 34.73, "density_g_per_cm3": 7.819, "by_element": {"Sr": {"coordination": 6.4, "bond_A": 2.462, "bader_charge_e": 1.6, "mean_born_charge_e": 2.62, "shift_against_O_pm_per_MV_per_cm": 0.86, "shift_against_O_pm_per_percent_of_strain": -2.69}, "Hf": {"coordination": 6.5, "bond_A": 2.139, "bader_charge_e": 2.73, "mean_born_charge_e": 5.22, "shift_against_O_pm_per_MV_per_cm": 0.93, "shift_against_O_pm_per_percent_of_strain": -1.38}, "Zr": {"coordination": 6.5, "bond_A": 2.154, "bader_charge_e": 2.69, "mean_born_charge_e": 5.29, "shift_against_O_pm_per_MV_per_cm": 0.98, "shift_against_O_pm_per_percent_of_strain": -1.42}, "O": {"coordination": 3.3, "bond_A": 2.148, "bader_charge_e": -1.36, "mean_born_charge_e": -2.63}}, "mean_stress_in_the_plane_GPa": 8.0, "anions'_mean_polar_shift_A": 0.257, "vacancies'_and_guest_anions'_sites": [{"what": "anion vacancy", "bonded_sites": ["Hf", "Sr", "Zr"], "nearest_dopant_A": 2.1}], "effective_polar_frequency_per_cm": 280, "ions'_part_of_the_permittivity_33": {"linear": 22.1, "between fields of ±1 MV/cm": 22.2}, "with_the_ions_clamped": {"e33_C_per_m2": 0.55, "C33_GPa": 408}, "ions'_part_of_e33_C_per_m2": {"linear": -2.65, "between strains of ±0.5%": -2.65}}}, "tetragonal (P4₂/nmc)": {"not_found": "It relaxed to a structure nearer to the monoclinic phase. It ended 0.11 Å rms from the pure monoclinic phase, with 0 atoms over 0.7 Å from its sites, and 13% of the way to the tetragonal phase."}, "monoclinic (P2₁/c)": {"orientation": "It has its long axis (when stress-free) in the film's plane and its twofold axis in the film's plane.", "mean_static_permittivity": {"r²SCAN+rVV10": 18.6, "r²SCAN": 19.0, "PBEsol": 19.5, "LDA": 18.4}, "static_permittivity_normal_to_the_film": {"r²SCAN+rVV10": 20.9, "r²SCAN": 21.3, "PBEsol": 22.0, "LDA": 20.8}, "static_permittivity's_principal_values": {"r²SCAN+rVV10": [15.7, 19.1, 20.9], "r²SCAN": [16.1, 19.6, 21.4], "PBEsol": [16.5, 19.9, 22.0], "LDA": [15.6, 18.8, 20.8]}, "mean_optical_permittivity": {"r²SCAN+rVV10": 4.66, "r²SCAN": 4.63, "PBEsol": 5.05, "LDA": 5.06}, "gap_eV": {"r²SCAN+rVV10": 4.25, "r²SCAN": 4.29, "PBEsol": 3.75, "LDA": 3.7, "HSE06": 5.34}, "lattice_constants_A": {"r²SCAN+rVV10": [5.367, 5.147, 5.15], "r²SCAN": [5.383, 5.158, 5.163], "PBEsol": [5.358, 5.141, 5.147], "LDA": [5.311, 5.103, 5.106]}, "what_explains_them_in_r²SCAN+rVV10": {"angles_deg": [90.2, 99.5, 90.0], "volume_per_cation_site_A3": 35.07, "density_g_per_cm3": 7.741, "by_element": {"Sr": {"coordination": 5.7, "bond_A": 2.391, "bader_charge_e": 1.59, "mean_born_charge_e": 2.67, "shift_against_O_pm_per_MV_per_cm": 0.91}, "Hf": {"coordination": 6.6, "bond_A": 2.121, "bader_charge_e": 2.72, "mean_born_charge_e": 5.16, "shift_against_O_pm_per_MV_per_cm": 0.61}, "Zr": {"coordination": 6.6, "bond_A": 2.137, "bader_charge_e": 2.68, "mean_born_charge_e": 5.23, "shift_against_O_pm_per_MV_per_cm": 0.63}, "O": {"coordination": 3.4, "bond_A": 2.133, "bader_charge_e": -1.35, "mean_born_charge_e": -2.6}}, "mean_stress_in_the_plane_GPa": -0.3, "vacancies'_and_guest_anions'_sites": [{"what": "anion vacancy", "bonded_sites": ["Hf", "Sr", "Zr"], "nearest_dopant_A": 2.1}], "effective_polar_frequency_per_cm": 341, "ions'_part_of_the_permittivity_33": {"linear": 16.1, "between fields of ±1 MV/cm": 16.1}}}}, "changes": {"from": "Hf0.5Zr0.5O2 with Sr on 3.12% of the cation sites and compensating vacancies on 1.56% of the O sites, as a (001) film at 0% biaxial strain", "the polar phase's static permittivity normal to the film": {"r²SCAN+rVV10": 2.1, "r²SCAN": 2.9, "PBEsol": 2.3, "LDA": 1.5, "methods_agree_on_the_sign": "yes"}, "the polar phase's e33, in C/m²": {"r²SCAN+rVV10": -0.61, "r²SCAN": -0.79, "PBEsol": -0.62, "LDA": -0.5, "methods_agree_on_the_sign": "yes"}, "the polar phase's d33 with its plane clamped, in pm/V": {"r²SCAN+rVV10": -2.17, "r²SCAN": -2.74, "PBEsol": -2.29, "LDA": -1.9, "methods_agree_on_the_sign": "yes"}}, "r²SCAN+rVV10_structure_of_the_polar_phase": {"cell_A": [[10.734, 0.0, 0.0], [0.0, 10.294, 0.0], [-0.004, 0.01, 10.057]], "fractional_positions": {"Sr": "0.9990 0.0076 0.0037", "Hf": "0.9827 0.9906 0.4992; 0.0146 0.7556 0.2480; 0.9810 0.4982 0.5032; 0.0144 0.2595 0.7439; 0.7336 0.7588 0.5002; 0.7289 0.2543 0.4988; 0.5181 0.7561 0.7504; 0.5152 0.7566 0.2501; 0.4882 0.4951 0.9985; 0.4834 0.4932 0.4975; 0.5156 0.2574 0.7483; 0.2637 0.9875 0.2539; 0.2367 0.7536 0.9988; 0.2313 0.7571 0.5001; 0.2519 0.2619 0.9889", "Zr": "0.0136 0.7589 0.7531; 0.9840 0.4876 0.9966; 0.0086 0.2673 0.2706; 0.7677 0.9923 0.7492; 0.7640 0.9900 0.2499; 0.7391 0.7596 0.0023; 0.7632 0.4914 0.7505; 0.7632 0.4941 0.2485; 0.7305 0.2551 0.9989; 0.4852 0.9888 0.9998; 0.4825 0.9889 0.5020; 0.5124 0.2559 0.2506; 0.2628 0.9861 0.7553; 0.2657 0.4949 0.7451; 0.2636 0.4921 0.2472; 0.2359 0.2536 0.4985", "O": "0.8606 0.8537 0.8700; 0.8874 0.8577 0.6234; 0.8617 0.8592 0.3790; 0.8780 0.8411 0.1324; 0.9325 0.5888 0.8225; 0.8173 0.5942 0.5725; 0.9310 0.5911 0.3248; 0.8156 0.5843 0.0691; 0.8610 0.3555 0.8750; 0.8876 0.3607 0.6244; 0.8595 0.3578 0.3782; 0.8933 0.3525 0.1268; 0.9217 0.1011 0.7978; 0.8132 0.0882 0.5583; 0.9365 0.0887 0.3122; 0.8045 0.0978 0.0794; 0.6116 0.8908 0.8763; 0.6362 0.8882 0.6255; 0.6096 0.8881 0.3764; 0.6347 0.8908 0.1264; 0.6808 0.6559 0.8223; 0.5675 0.6551 0.5724; 0.6815 0.6571 0.3234; 0.5680 0.6560 0.0758; 0.6099 0.3918 0.8738; 0.6373 0.3883 0.6250; 0.6095 0.3905 0.3760; 0.6377 0.3894 0.1253; 0.6741 0.1556 0.8223; 0.5650 0.1551 0.5737; 0.6778 0.1567 0.3238; 0.5564 0.1575 0.0725; 0.3670 0.8543 0.8777; 0.3854 0.8562 0.6284; 0.3607 0.8544 0.3776; 0.3900 0.8593 0.1276; 0.4333 0.5936 0.8234; 0.3187 0.5931 0.5703; 0.4309 0.5900 0.3198; 0.3178 0.5866 0.0703; 0.3673 0.3600 0.8678; 0.3905 0.3575 0.6198; 0.3588 0.3580 0.3702; 0.3910 0.3588 0.1190; 0.4222 0.0980 0.8287; 0.3145 0.0910 0.5768; 0.4271 0.0905 0.3247; 0.2959 0.0902 0.0758; 0.1263 0.8767 0.8707; 0.1342 0.8934 0.6229; 0.1098 0.8887 0.3764; 0.1478 0.8720 0.1347; 0.1808 0.6486 0.8264; 0.0693 0.6559 0.5761; 0.1823 0.6536 0.3274; 0.0719 0.6424 0.0802; 0.1161 0.3865 0.8773; 0.1398 0.3880 0.6253; 0.1103 0.3976 0.3789; 0.1383 0.3521 0.1268; 0.1680 0.1479 0.8397; 0.0646 0.1603 0.5665; 0.1760 0.1535 0.3214"}}, "run_times": ["one phase's search with PET-MAD, and its r²SCAN+rVV10 relaxations in our DFT code, 3 runs (95 atoms): 459 to 1,059 s each on 4 vCPUs (AMD EPYC).", "one phase's search with PET-MAD, and its r²SCAN+rVV10 relaxations in our DFT code, 3 runs (95 atoms): 551 to 1,806 s each on 8 vCPUs (AMD EPYC).", "one phase's r²SCAN+rVV10 relaxations in our DFT code as a clamped film, with starts and steps from PET-MAD, 3 runs (95 atoms): 154 to 337 s each on 8 vCPUs (Intel Xeon).", "r²SCAN+rVV10 relaxations and responses to fields and strains, for 2 phases, in our DFT code (95 atoms): 2,420 s on 16 vCPUs (AMD EPYC).", "the phases relaxed again in r²SCAN, in our DFT code, with steps from PET-MAD (95 atoms): 176 s on 8 vCPUs (Intel Xeon).", "r²SCAN relaxations and responses to fields and strains, for 2 phases, in our DFT code (95 atoms): 1,839 s on 16 vCPUs (Intel Xeon).", "the phases relaxed again in PBEsol, in our DFT code, with steps from PET-MAD (95 atoms): 167 s on 8 vCPUs (Intel Xeon).", "PBEsol relaxations and responses to fields and strains, for 2 phases, in our DFT code (95 atoms): 2,023 s on 16 vCPUs (Intel Xeon).", "the phases relaxed again in LDA, in our DFT code, with steps from PET-MAD (95 atoms): 174 s on 8 vCPUs (AMD EPYC).", "LDA relaxations and responses to fields and strains, for 2 phases, in our DFT code (95 atoms): 778 s on 16 vCPUs (AMD EPYC).", "HSE06 single points in our DFT code, with a search for lower electronic states (95 atoms): 552 s on 16 vCPUs (AMD EPYC)."]}